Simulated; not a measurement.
{"formula": "Cs2TiP2", "space_group": "Ibam", "property": "band gap", "method": {"name": "HSE06, without phonons or spin–orbit coupling, but for the values that name the coupling", "program": "dft", "known_error": "In our tests on 27 semiconductors to which it gave under 1 eV, HSE06 missed the measured gap by 0.2 eV on average."}, "notes": ["Coordinates of k are in the reciprocal axes of the conventional cell."], "structure": {"cell": {"a": 7.578, "b": 14.076, "c": 6.449}, "sites": [["Cs", "8j", 0.1449, 0.3451, 0], ["Ti", "4a", 0, 0, 0.25], ["P", "8j", 0.1645, 0.0892, 0]], "relaxed_in": "r²SCAN+rVV10", "starting_structure": "a calculated one from the Alexandria database"}, "values": {"band_gap_eV": 0.99, "gap_type": "direct", "valence_top_at": "zone-boundary point k = (0, 1, 0)", "conduction_bottom_at": "zone-boundary point k = (0, 1, 0)", "least_direct_gap_eV": 0.99, "band_gap_with_spin_orbit_eV": 1.0}, "ground_state": {"method": "r²SCAN+rVV10", "program": "dft", "energy_above_hull_meV_per_atom": 0, "band_gap_eV": 0.6, "magnetic_order": "none"}, "notes_on_the_results": {"notes": ["The gap with spin–orbit coupling is HSE06's, plus the 0.01 eV that the coupling adds to the gap in r²SCAN on this structure."]}, "run_times": {"this_property": ["HSE06 single point with band energies (10 atoms, 48 k-points, bands at 4 k-points): 11 s on 16 vCPUs (AMD EPYC).", "r²SCAN single point, 2 runs (10 atoms): 11 s (32 k-points) and 15 s (120 k-points) on 4 vCPUs (Intel Xeon).", "r²SCAN single point with band energies (10 atoms, 75 k-points, bands at 80 k-points): 14 s on 16 vCPUs (Intel Xeon).", "r²SCAN single point with band energies (10 atoms, 75 k-points, bands at 4 k-points): 12 s on 4 vCPUs (Intel Xeon).", "r²SCAN+SOC single point with band energies (10 atoms, 48 k-points, with a search for the band edges over many further k-points): 22 s on 16 vCPUs (Intel Xeon).", "Together these used 15 vCPU-minutes.", "Of these, the runs added for a study of the band edges with spin–orbit coupling (methods run: r²SCAN, r²SCAN+SOC) used 12 vCPU-minutes.", "A calculation may also rest on runs that weren't added for it."]}}